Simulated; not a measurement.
{"formula": "CsAgSe", "space_group": "Cmcm", "property": "relaxed structure and formation energy", "method": {"name": "r²SCAN+rVV10", "program": "dft"}, "notes": ["A learned potential took the relaxation's first steps, and DFT finished it. No distortion of lower symmetry was looked for, except any that an order of spins or orbitals brings, so the crystal may be unstable against one.", "The hull is built from a list of measured and predicted phases of these elements, in the same method. Most of those were relaxed by a learned potential and then loosely by DFT, which in a few left the potential's cell as it was.", "In our tests the cohesive energies of 22 transition metals missed by 0.4 eV per atom on average, and a compound carries its elements' errors in proportion.", "The formation energy is relative to bcc Cs, fcc Ag and trigonal Se.", "r²SCAN+rVV10 puts Cu's and Ag's filled d levels too high, so such a compound's gap is typically 0.6 to 1.1 eV too narrow, and can close."], "values": {"formation_energy_eV_per_atom": -0.798, "energy_above_hull_meV_per_atom": 7, "cohesive_energy_eV_per_atom": 3.01, "band_gap_eV": 2.16, "gap_is_direct": false, "least_direct_gap_eV": 2.18, "density_g_per_cm3": 4.6, "volume_Å3_per_atom": 38.51, "magnetic_order": "none", "dimensions_of_bonding": 3, "is_polar": false, "nearest_neighbours_Å": {"Ag–Se": 2.48, "Cs–Se": 3.56}, "neighbours": {"Cs": "5 Se (1 at 3.56 and 4 at 3.81 Å) and 4 Ag at 3.81 Å", "Ag": "2 Se at 2.48 Å (180° apart) and 2 Ag at 2.77 Å", "Se": "2 Ag at 2.48 Å (68° apart) and 5 Cs (1 at 3.56 and 4 at 3.81 Å)"}, "lowest_mixture_of_other_formulas": [{"formula": "Cs2Ag4Se3", "space_group": "C2/m", "share_of_atoms": 0.6, "formation_energy_eV_per_atom": -0.629, "structure_is_by_analogy": true}, {"formula": "Cs3AgSe2", "space_group": "R-3c", "share_of_atoms": 0.4, "formation_energy_eV_per_atom": -1.07, "structure_is_from": "OQMD"}], "energy_above_that_mixture_meV_per_atom": 7}, "structure": {"cell": {"a": 5.178, "b": 16.104, "c": 5.543}, "sites": [["Cs", "4c", 0, 0.3492, 0.25], ["Ag", "4a", 0, 0, 0], ["Se", "4c", 0, 0.128, 0.25]], "relaxed_in": "r²SCAN+rVV10", "before_relaxation": {"source": "a calculated one from the Open Quantum Materials Database", "space_group": "Cmcm", "cell": {"a": 5.383, "b": 16.232, "c": 5.644}, "sites": [["Cs", "4c", 0, 0.3498, 0.25], ["Ag", "4a", 0, 0, 0], ["Se", "4c", 0, 0.1276, 0.25]]}}, "notes_on_the_results": {"notes": ["Another structure of this formula, one built by analogy with a form of KAgSe, in space group P4/nmm, lies 2 meV per atom above the crystal, which counts as a tie, and its volume is about 23% smaller.", "The relaxed crystal is itself among the listed phases, one from OQMD.", "No moments survive from a start with parallel spins.", "The band gap is indirect, from the zone-boundary point k = (0, 1, 0) to Γ. The least direct gap lies at Γ. Here k is in the reciprocal axes of the conventional cell."], "on_the_method": {"known_error": "On compounds with a large volume per atom in our tests, it missed measured formation enthalpies by 0.06 eV per atom and volumes by 1.7% on average. Its competing phases and elements may have used any of our builds. Put on one zero, their energies agreed within 0.13 meV per atom in nine of ten, but about one magnetic run in fifty ended in another state."}}, "run_times": {"relaxation_and_ground_state": ["The learned potential PET-MAD, first guess at the structure, which DFT may not use (6 atoms): 14 s on 4 vCPUs (AMD EPYC).", "r²SCAN+rVV10 single point (6 atoms, 36 k-points, spin-polarised): 19 s on 4 vCPUs (Intel Xeon).", "r²SCAN+rVV10 relaxation (6 atoms, 36 k-points, 6 steps): 25 s on 4 vCPUs (Intel Xeon).", "r²SCAN+rVV10 relaxation (6 atoms, 200 k-points, 3 steps): 11 s on 16 vCPUs (Intel Xeon).", "r²SCAN+rVV10 single point with band energies, 2 runs (6 atoms, 36 k-points): 12 s (bands at 16 k-points) and 26 s (bands at 72 k-points) on 4 vCPUs (Intel Xeon).", "Together these used 9.3 vCPU-minutes."]}}